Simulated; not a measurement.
{"formula": "Rb2NaNbSe4", "space_group": "Fddd", "property": "effective masses", "method": {"name": "r²SCAN+rVV10 without spin–orbit coupling or phonons, as the bare bands' conductivity masses, averaged over each edge's carriers at 300 K", "program": "The DFT code and BoltzTraP2 26.3.1", "known_error": "In our tests against HSE06 with spin–orbit coupling, r²SCAN's mean masses were 8% off for the electrons of 12 semiconductors and 13% off for the holes of nine, which were mostly too light."}, "notes": ["A carrier's mass is the harmonic mean over directions.", "The distance to the next band is the least at one k-point, among the states within 0.1 eV of the edge.", "Spin–orbit coupling splits a degenerate valence top, and can make the holes' density-of-states mass lighter.", "Coordinates of k are in the reciprocal axes of the conventional cell.", "The remaining notes are on the crystal's structure and ground state.", "The gap in r²SCAN+rVV10 is typically 20 to 30% too narrow, by our tests."], "structure": {"origin_choice": 2, "cell": {"a": 6.771, "b": 13.801, "c": 23.461}, "sites": [["Rb", "16g", 0.125, 0.125, 0.4426], ["Na", "8a", 0.125, 0.125, 0.125], ["Nb", "8b", 0.125, 0.125, 0.625], ["Se", "32h", 0.076, 0.2719, 0.9342]], "relaxed_in": "r²SCAN+rVV10", "starting_structure": "a calculated one, made by putting other elements into a structure from the Materials Project or the Crystallography Open Database and relaxing it with the learned potential PET-OMat"}, "values": {"electron_mass_mₑ": 1.6, "electron_masses_by_direction_mₑ": {"along a": 0.92, "along c": 2.0, "along b": 3.7}, "electron_density_of_states_mass_mₑ": 1.7, "effective_density_of_conduction_states_at_300_K_per_cm3": 5.5e+19, "conduction_bottom_at": "Γ", "distance_to_the_next_conduction_band_eV": 0.1, "hole_mass_mₑ": 2.9, "hole_masses_by_direction_mₑ": {"along a": 1.9, "along b": 2.1, "along c": 33}, "hole_density_of_states_mass_mₑ": 5.0, "effective_density_of_valence_states_at_300_K_per_cm3": 2.8e+20, "valence_top_at": "zone-boundary point k = (0, 0, 1)", "distance_to_the_next_valence_band_eV": 0.0}, "ground_state": {"method": "r²SCAN+rVV10", "program": "dft", "energy_above_hull_meV_per_atom": 39, "magnetic_order": "none"}, "notes_on_the_results": {"notes": ["The valence band comes within 0.02 eV of its top at Γ too.", "Two bands meet at the valence top, to within 5 meV."]}, "run_times": {"this_property": ["r²SCAN+rVV10 single point with band energies, 5 runs (16 atoms, 20 k-points): from 15 s (bands at 27 k-points) to 53 s (bands at 320 k-points) on 16 vCPUs, summing to 2.9 min.", "r²SCAN+rVV10 single point with band energies, 2 runs (16 atoms, 20 k-points): 18 s (bands at 1 k-point) and 30 s (bands at 10 k-points) on 4 vCPUs (Intel Xeon).", "BoltzTraP2, band interpolation and Boltzmann transport (16 atoms, 9 bands, 369 irreducible k-points): 8 s on 4 vCPUs (AMD EPYC).", "Together these used 51 vCPU-minutes."]}}